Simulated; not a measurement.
{"formula": "NaSi3BO8", "space_group": "P-1", "property": "spin–orbit splittings at the band edges", "method": {"name": "r²SCAN with spin–orbit coupling", "program": "dft", "known_error": "In our tests on 11 semiconductors with no atom heavier than tellurium, r²SCAN's split-off energies were typically 5% under the measured ones (in Carrier and Wei, arXiv:cond-mat/0403409), while its gaps are usually too narrow, and its spin splittings have had only one test against measurement (Sakano et al., arXiv:1205.3005)."}, "notes": ["The bands, and so the gap, were made self-consistent with spin–orbit coupling, with no atom moved.", "The crystal has an inversion, which with time reversal keeps every level twofold, so no band's spins are split.", "Coordinates of k are in the reciprocal axes of the conventional cell.", "The remaining notes are on the crystal's structure and ground state.", "The gap in r²SCAN is typically 20 to 30% too narrow, by our tests."], "structure": {"cell": {"a": 6.818, "b": 7.194, "c": 7.441, "alpha": 115.37, "beta": 100.68, "gamma": 107.03}, "sites": [["Na", "2i", 0.1322, 0.2629, 0.2483], ["Si", "2i", 0.2096, 0.8161, 0.1964], ["Si", "2i", 0.3192, 0.8028, 0.6009], ["Si", "2i", 0.3541, 0.5471, 0.8192], ["B", "2i", 0.2216, 0.173, 0.8523], ["O", "2i", 0.0035, 0.143, 0.8722], ["O", "2i", 0.2035, 0.7085, 0.3491], ["O", "2i", 0.2119, 0.9427, 0.7492], ["O", "2i", 0.2349, 0.6506, 0.982], ["O", "2i", 0.2721, 0.2801, 0.7303], ["O", "2i", 0.2748, 0.571, 0.6101], ["O", "2i", 0.3827, 0.3103, 0.0735], ["O", "2i", 0.4181, 0.0619, 0.3256]], "relaxed_in": "r²SCAN", "starting_structure": "a measured one from the Crystallography Open Database"}, "values": {"r²SCAN_gap_without_the_coupling_eV": 6.0, "r²SCAN_gap_with_the_coupling_eV": 6.0, "valence_top_at": "zone-boundary point k = (0.5, −0.5, 0)", "conduction_bottom_at": "Γ", "valence_spin_splitting_meV": 0, "valence_spin_splitting_coefficient_α_eV_Å": 0, "conduction_spin_splitting_meV": 0, "conduction_spin_splitting_coefficient_α_eV_Å": 0}, "ground_state": {"method": "r²SCAN", "program": "dft", "energy_above_hull_meV_per_atom": 0, "magnetic_order": "none"}, "notes_on_the_results": {"notes": ["Without the coupling, neither edge is a threefold level that lies clear of the other bands, so no split-off energy is given."]}, "run_times": {"this_property": ["r²SCAN+SOC single point with band energies (26 atoms, 36 k-points, with a search for the band edges over many further k-points): 22 s on 16 vCPUs (AMD EPYC)."]}}